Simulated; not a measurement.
{"formula": "RuZnSb6", "space_group": "C2/m", "property": "Mössbauer parameters", "of": {"nucleus": "121Sb"}, "method": {"name": "r²SCAN+rVV10", "program": "dft", "known_error": "In our tests its isomer shifts missed 16 measured ones by 0.5 mm/s on average, and its quadrupole couplings missed 83 measured ones of various elements, three of them Sb's, by 10% in the median."}, "notes": ["The parameters are for atoms at rest. Velocities are for the γ ray of 37.13 keV. The coupling is eQVzz, for the ground level's tabulated quadrupole moment Q of −543 mb (Stone, IAEA, INDC(NDS)-0833, 2021). A site's number counts its element's sites in the structure's order.", "The isomer shift is against InSb, from the density at the nucleus by a straight line that is fitted to the measured shifts of 16 sites. In our tests that line put InSb itself at +0.47 mm/s, and not at zero. How well it ranks similar crystals hasn't been tested.", "Spin–orbit coupling is left out, which can move the gradients at and beside Sb. In our tests it moved some heavy elements' by next to nothing, and Bi's in Bi₂Se₃ by over half."], "structure": {"cell": {"a": 13.354, "b": 9.365, "c": 9.475, "beta": 134.7}, "sites": [["Ru", "4e", 0.25, 0.25, 0], ["Zn", "4f", 0.25, 0.25, 0.5], ["Sb", "4i", 0.1423, 0, 0.2923], ["Sb", "4i", 0.169, 0, 0.0166], ["Sb", "8j", 0.0096, 0.3463, 0.8555], ["Sb", "8j", 0.1509, 0.156, 0.6613]], "relaxed_in": "r²SCAN+rVV10", "starting_structure": "a calculated one from the Alexandria database"}, "values": {"sites": {"Sb1": {"isomer_shift_mm_per_s": -1.54, "quadrupole_coupling_mm_per_s": 2.45, "Vzz_1e21_V_per_m2": -5.59, "asymmetry": 0.24, "Vzz_axis": "at 62° to its shortest bond (to Zn)"}, "Sb2": {"isomer_shift_mm_per_s": -0.58, "quadrupole_coupling_mm_per_s": 12.98, "Vzz_1e21_V_per_m2": -29.6, "asymmetry": 0.76, "Vzz_axis": "along b"}, "Sb3": {"isomer_shift_mm_per_s": -1.17, "quadrupole_coupling_mm_per_s": 8.52, "Vzz_1e21_V_per_m2": -19.4, "asymmetry": 0.38, "Vzz_axis": "towards a neighbouring Ru"}, "Sb4": {"isomer_shift_mm_per_s": -1.08, "quadrupole_coupling_mm_per_s": 8.16, "Vzz_1e21_V_per_m2": -18.6, "asymmetry": 0.57, "Vzz_axis": "at 12° to its shortest bond (to Ru)"}}, "mean_isomer_shift_mm_per_s": -1.1}, "ground_state": {"method": "r²SCAN+rVV10", "program": "dft", "energy_above_hull_meV_per_atom": 95, "magnetic_order": "none"}, "notes_on_the_results": {"notes": ["By Löwdin's projections, Sb2's valence shell holds 1.66 s and 3.16 p electrons, of which the p orbital along the axis of Vzz holds 1.21 electrons, and the two across it 0.97 each on average; Sb3's valence shell holds 1.74 s and 3.33 p electrons, of which the p orbital along the axis of Vzz holds 1.21 electrons, and the two across it 1.06 each on average; Sb4's valence shell holds 1.73 s and 3.33 p electrons, of which the p orbital along the axis of Vzz holds 1.22 electrons, and the two across it 1.06 each on average. These counts move charge from anions to cations, so they compare only between sites with like neighbours, and to about 0.03 electron. In our tests such counts followed large changes of a gradient, but not always those of about 10%. In a few test crystals an s electron was worth about −19 mm/s of shift, and a p electron +1."]}, "run_times": {"this_property": ["r²SCAN+rVV10 single point with electric field gradients, 2 runs (16 atoms): 20 s (500 k-points) and 39 s (6×6×6 k-mesh) on 16 vCPUs.", "r²SCAN+rVV10 single point (16 atoms, 6×6×6 k-mesh): 59 s on 16 vCPUs (Intel Xeon).", "Together these used 31 vCPU-minutes."]}}